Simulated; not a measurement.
{"formula": "BaMg2(AsO4)2", "space_group": "R-3", "property": "Seebeck coefficient against doping and temperature", "of": {"carriers": "holes"}, "method": {"name": "Boltzmann equation at a constant relaxation time, on r²SCAN's bands with spin–orbit coupling", "program": "The DFT code and BoltzTraP2 26.3.1", "known_error": "In our only tests with gaps over 1 eV in r²SCAN, on three oxides and TiCoSb, whose gaps reach 2.2 eV, it fell short of all 14 measured coefficients, typically by a third."}, "notes": ["BoltzTraP2 interpolated the bands from 102 k-points that symmetry leaves distinct, and misses further points near the edges by about 1 meV.", "Each mass is that of one parabolic band with as many holes and the same conductivity or Seebeck coefficient.", "The values without an axis are for grains of all orientations side by side.", "While one sign of carrier conducts, the coefficient depends on how the relaxation time changes with energy, and not on its length. The second set of values has scattering in proportion to the density of states, which in doped crystals missed measurements by more, nearly always falling short, and sometimes had the wrong sign.", "Doping only moves the Fermi level in the static crystal's bands, which is crude at 10²¹ per cm³. Phonon drag and polarons are left out, and whether the crystal can be so doped or so heated isn't calculated.", "The remaining notes are on the crystal's structure and ground state.", "The gap in r²SCAN is typically 20 to 30% too narrow, by our tests."], "caution": "Some of these results are doubtful; see the notes after them.", "structure": {"cell": {"a": 5.004, "c": 23.409}, "sites": [["Ba", "3a", 0, 0, 0], ["Mg", "6c", 0, 0, 0.1702], ["As", "6c", 0, 0, 0.4262], ["O", "6c", 0, 0, 0.3553], ["O", "18f", 0.0047, 0.3499, 0.2171]], "relaxed_in": "r²SCAN", "starting_structure": "a calculated one, made by putting other elements into a structure from the Materials Project or the Crystallography Open Database and relaxing it with the learned potential PET-OMat"}, "values": {"net_doping_per_cm3": [1e+18, 1e+19, 1e+20, 1e+21], "seebeck_coefficient_microvolt_per_K": {"300 K": [679, 481, 293, 139], "600 K": [788, 590, 393, 203], "900 K": [829, 631, 433, 237]}, "seebeck_coefficient_with_scattering_by_density_of_states_microvolt_per_K": {"300 K": [563, 367, 184, 57], "600 K": [695, 496, 301, 126], "900 K": [761, 563, 366, 176]}, "seebeck_coefficient_by_axis_microvolt_per_K": {"a": {"300 K": [684, 487, 300, 149], "600 K": [798, 600, 402, 212], "900 K": [836, 637, 439, 242]}, "c": {"300 K": [669, 471, 280, 118], "600 K": [767, 568, 371, 181], "900 K": [813, 615, 417, 222]}}, "conductivity_over_relaxation_time_1e18_per_ohm_m_s": {"300 K": [0.0083, 0.083, 0.81, 7.2], "600 K": [0.006, 0.06, 0.6, 5.5], "900 K": [0.0044, 0.044, 0.44, 4.1]}, "conductivity_over_relaxation_time_by_axis_1e18_per_ohm_m_s": {"a": {"300 K": [0.008, 0.08, 0.78, 7.3], "600 K": [0.0063, 0.062, 0.62, 5.8], "900 K": [0.0048, 0.048, 0.47, 4.5]}, "c": {"300 K": [0.0089, 0.088, 0.86, 7.1], "600 K": [0.0056, 0.056, 0.55, 4.7], "900 K": [0.0037, 0.037, 0.37, 3.3]}}, "fermi_level_below_the_valence_band_top_eV": {"300 K": [-0.13, -0.07, -0.01, 0.08], "600 K": [-0.34, -0.22, -0.1, 0.03], "900 K": [-0.58, -0.4, -0.22, -0.03]}, "conductivity_mass_in_electron_masses": {"300 K": [3.4, 3.4, 3.5, 3.9], "600 K": [4.7, 4.7, 4.7, 5.2], "900 K": [6.4, 6.4, 6.4, 6.9]}, "seebeck_mass_in_electron_masses": {"300 K": [4.2, 4.2, 4.5, 5.5], "600 K": [4.9, 4.9, 4.9, 4.9], "900 K": [4.5, 4.5, 4.5, 4.4]}, "highest_power_factor_over_relaxation_time_1e10_W_per_m_K2_s": {"300 K": 14, "600 K": 23, "900 K": 23}, "doping_at_that_power_factor_per_cm3": {"300 K": 1e+21, "600 K": 1e+21, "900 K": 1e+21}, "seebeck_coefficient_at_that_power_factor_microvolt_per_K": {"300 K": 139, "600 K": 203, "900 K": 237}, "gap_of_these_bands_eV": 4.56}, "ground_state": {"method": "r²SCAN", "program": "dft", "energy_above_hull_meV_per_atom": 0, "magnetic_order": "none"}, "notes_on_the_results": {"notes": ["The bands have a gap of 4.56 eV, against a gap of 4.58 eV without spin–orbit coupling.", "Within 0.3 eV of their top, the valence bands have maxima at Γ (one valley) and at Γ (one valley, 0.05 eV lower).", "The highest power factor is sought among the dopings of 10¹⁷ to 10²¹ per cm³ that give the coefficient the carriers' own sign, and leave the Fermi level within 0.5 eV of the gap. At 300, 600 and 900 K it is still rising at one of those limits."]}, "run_times": {"this_property": ["r²SCAN+SOC single point with band energies, 3 runs (13 atoms, 64 k-points): from 10 s (bands at 28 k-points) to 14 s (bands at 52 k-points) on 16 vCPUs (AMD EPYC), summing to 36 s.", "BoltzTraP2, band interpolation and Boltzmann transport (13 atoms, 9 bands, 102 irreducible k-points): 6 s on 4 vCPUs (Intel Xeon).", "BoltzTraP2, band interpolation and search for valleys (13 atoms, 9 bands, 102 irreducible k-points): 2 s on 4 vCPUs (Intel Xeon).", "Together these used 10 vCPU-minutes."]}}